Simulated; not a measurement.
{"formula": "CoSi", "space_group": "P2_13", "property": "relaxed structure and ground state", "method": {"name": "r²SCAN", "program": "ABINIT 10.8.3", "in_general": "The crystal is relaxed with density functional theory in ABINIT, a plane-wave PAW code, using r²SCAN, a meta-GGA functional, with spin. DFT starts from a learned potential's guess (PET-MAD or PET-OMat) where that lies near the starting structure, and from the starting structure too where the guess goes far. A few collinear magnetic orders are tried wherever a moment survives, and the relaxation keeps the starting symmetry unless such an order lowers it. All this is at 0 K, for perfectly ordered crystals, without zero-point energy, spin–orbit coupling, a Hubbard U or long-range dispersion forces. ABINIT's PAW files are the JTH set, which was made with PBE.", "caveats": ["r²SCAN puts the magnetic metals Cr, Fe and Co too low in energy beside many of their compounds, so one that has been made can seem unstable, most of all where that element is among its competing phases. In our tests, the formation energies of CoSb, Co₂P, Zr₂Co, HfCo₂, FeGe, FeSi and Cr₃Si lay about 0.1 to 0.2 eV per atom above measured ones, but those of Pt's alloys with Cr or Fe (CrPt₃, FePt, FePt₃ and Fe₃Pt) lay about as far below."]}, "notes": ["r²SCAN puts the magnetic metals Cr, Fe and Co too low in energy beside many of their compounds, so one that has been made can seem unstable, most of all where that element is among its competing phases. In our tests, the formation energies of CoSb, Co₂P, Zr₂Co, HfCo₂, FeGe, FeSi and Cr₃Si lay about 0.1 to 0.2 eV per atom above measured ones, but those of Pt's alloys with Cr or Fe (CrPt₃, FePt, FePt₃ and Fe₃Pt) lay about as far below."], "structure": {"cell": {"a": 4.384}, "sites": [["Co", "4a", 0.1043, 0.1043, 0.1043], ["Si", "4a", 0.4063, 0.4063, 0.4063]], "relaxed_in": "r²SCAN", "starting_structure": "a measured one from the Crystallography Open Database", "before_relaxation": {"space_group": "P2_13", "cell": {"a": 4.438}, "sites": [["Co", "4a", 0.11, 0.11, 0.11], ["Si", "4a", 0.407, 0.407, 0.407]]}}, "values": {"volume_Å3_per_atom": 10.53, "density_g_per_cm3": 6.86, "formation_energy_eV_per_atom": -0.475, "band_gap_eV": 0.0, "magnetic_order": "none"}, "measured": ["Measured at an unlisted temperature: a = 4.438 Å (Boren, Arkiv foer Kemi, Mineralogi och Geologi, A 11, 1, 1933; COD 1010036). Cells that old were often given in kX units, and so may be 0.2% too short. The relaxed volume is 3.6% smaller. In the measured cell, the relaxed fractional coordinates put every atom within 0.05 Å of its measured place."], "notes_on_the_results": {"notes": ["Relaxed CoSi: space group P2_13, 8 atoms in the primitive cell, 10.53 Å³ per atom, 6.86 g/cm³", "Neighbours: Co has 7 Si (1 at 2.29, 3 at 2.32 and 3 at 2.40 Å) and 6 Co at 2.70 Å. Si has 7 Co (1 at 2.29, 3 at 2.32 and 3 at 2.40 Å) and 6 Si at 2.71 Å.", "Formation energy: −0.475 eV per atom, from ferromagnetic fcc Co (space group Fm-3m, lower in r²SCAN than its usual form) and Si (space group Fd-3m).", "Magnetism: no moments. No lower state came from starting with parallel or opposed spins.", "Band gap (r²SCAN): none, as the valence and conduction bands overlap, by at least 0.21 eV. The density of states at the Fermi level, averaged over about 0.1 eV, is 0.14 per eV per atom."]}, "run_times": {"this_calculation": ["The learned potential PET-OMat, first guess at the structure, which DFT may not use (8 atoms): 12 s on 4 vCPUs (AMD EPYC).", "ABINIT, r²SCAN single point, 11 runs: from 50 s (8 atoms, 250 k-points, light settings) to 37 min (16 atoms, 216 k-points, spin-polarised, light settings) on 16 vCPUs, summing to 2.1 h.", "The learned potential PET-OMat, finite-difference Hessian to precondition DFT's relaxation (8 atoms): 11 s on 4 vCPUs (AMD EPYC).", "ABINIT, r²SCAN relaxation (8 atoms, 250 k-points, 2 steps): 2.4 min on 16 vCPUs (AMD EPYC).", "ABINIT, r²SCAN single point with band energies (8 atoms, 9×9×9 k-mesh, bands at 351 k-points): 20 min on 16 vCPUs (AMD EPYC).", "Together these used 40 vCPU-hours."]}}